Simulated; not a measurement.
{"formula": "Ca2CuFeO3S", "space_group": "P4/nmm", "property": "vacancy", "of": {"defect": "Fe vacancy", "charge": 0}, "method": {"name": "r²SCAN supercell, relaxed in a fixed cell", "program": "dft", "known_error": "In 25 pure metals the vacancy's energy was 0.3 eV from the measured one on average and up to 1.1 eV off, and five vacancies other than O's in compounds with a gap were 0.2 to 1.1 eV too low; no alloy or metallic compound was checked, and of magnetic compounds only two oxides, whose O vacancies were 0.3 and 0.9 eV too high."}, "notes": ["It is in an antiferromagnetic supercell of 128 atoms that repeats every 10.7 Å.", "In the compound the chemical potential of Fe is at most its element's, and wherever it is lower, the vacancy costs less by as much.", "Only the neutral defect was calculated, though in a crystal with a gap a charged one may cost less.", "The remaining notes are on the crystal's structure and ground state.", "r²SCAN can choose the wrong magnetic order, or give one to a crystal that really has none."], "caution": "Some of these results are doubtful; see the notes after them.", "values": {"formation_energy_with_its_atom_put_in_its_element_eV": 3.6, "the_same_with_no_atom_moved_eV": 6.42, "element_as": "ferromagnetic bcc Fe (space group Im-3m)", "change_of_net_moment_muB": null}, "structure": {"origin_choice": 2, "cell": {"a": 3.8, "c": 14.951}, "sites": [["Ca", "2c", 0.25, 0.25, 0.1894], ["Ca", "2c", 0.25, 0.25, 0.4137], ["Cu", "2a", 0.75, 0.25, 0], ["Fe", "2c", 0.25, 0.25, 0.6893], ["O", "2c", 0.25, 0.25, 0.5629], ["O", "4f", 0.75, 0.25, 0.2877], ["S", "2c", 0.25, 0.25, 0.9027]], "relaxed_in": "r²SCAN", "starting_structure": "a calculated one from the Materials Project"}, "ground_state": {"method": "r²SCAN", "program": "dft", "energy_above_hull_meV_per_atom": 15, "magnetic_order": "antiferromagnetic"}, "notes_on_the_results": {"notes": ["Relaxing moves the nearest atoms: 5 O by 0.06 to 0.20 Å outwards. The distances that shorten by 0.4 Å or more, to under 3.6 Å, are 1 Ca–Ca from 3.80 to 3.18 Å, 3 Ca–Ca from 3.80 to 3.35 Å and 5 O–O from 3.80 to 3.36 Å.", "It has a net moment of 2.99 μB. This cell's electrons don't divide between the spins in whole numbers, as a lone defect's would, so its moment is unsure. The crystal's gap in r²SCAN is 1.07 eV, and the vacancy leaves 6.0 empty states in it, about 0.7 eV above the valence band, and 3.0 holes in the valence band or near it. Electrons or holes crowd the band of so small a cell, and an estimate of that, 0.05 eV, has been taken off the energy.", "Many real oxides, nitrides and halides trap a hole on one or two anions beside a cation's vacancy, and a functional without exact exchange tends to spread it. So such a vacancy's empty levels may lie much deeper in the gap, and nothing here shows that it is a shallow acceptor.", "The vacancy is set against the supercell relaxed without it, which lies 0.15 eV under the undistorted crystal. A learned potential (PET-OMat) finds the crystal itself ready to distort, as DFT does, so DFT started from the undistorted crystal. There was no general search for other minima, and one may be lower. Five further starting structures for DFT had a new bond between two of the vacancy's anions, or one anion moved into the empty site. One of the second kind gave the lowest form. Its lead over the other forms may include the crystal's own gain. Also relaxed: the same site from a starting structure with bonded anions, 0.04 eV higher (its largest move is Ca's 0.48 Å and its shortest new contact is Ca–O at 2.30 Å); the same site from the undistorted crystal, 0.06 eV higher (its largest move is Ca's 0.36 Å and its shortest new contact is Ca–Ca at 3.30 Å); the same site from a starting structure with bonded anions, 0.12 eV higher (its largest move is Ca's 0.36 Å and its shortest new contact is Ca–Ca at 3.24 Å); the same site from a starting structure with bonded anions, 1.86 eV higher.", "The remaining notes are on the crystal's structure and ground state.", "Without a U, the gap in r²SCAN of a compound with moments on an open d shell can be several times too narrow."]}, "run_times": {"this_property": ["The learned potential PET-OMat, relaxations of a supercell with a vacancy (127 atoms, 1 defect position): 3.0 min on 16 vCPUs (AMD EPYC).", "r²SCAN relaxation in a fixed cell, 7 runs (4 k-points, spin-polarised): from 2.5 min (127 atoms, 13 steps) to 14 min (127 atoms, 17 steps) on 16 vCPUs, summing to 43 min.", "r²SCAN single point, 13 runs (spin-polarised): from 23 s (32 atoms, 32 k-points) to 3.6 min (128 atoms, 8 k-points) on 16 vCPUs (Intel Xeon), summing to 29 min.", "r²SCAN single point (32 atoms, 16 k-points, spin-polarised): 40 s on 4 vCPUs (Intel Xeon).", "Together these used 20 vCPU-hours.", "Its runs, timed or not, include those on the perfect crystal, but not any shared ones behind its element's energy."]}}